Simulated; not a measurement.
{"material": "amorphous Al₀.₉La₀.₁O₁.₅ on monolayer MoS₂", "family": "amorphous insulators on monolayer channels", "design": {"channel": "MoS2", "host": "Al", "guest": "La", "share": 0.1, "nitrogen": 0}, "what": "one periodic stack of amorphous Al₀.₉La₀.₁O₁.₅ and monolayer MoS₂, with two interfaces", "formula": "Al47La5Mo12H8O82S24", "method": "A stack is periodic, with one perfect trigonal prismatic sheet of 12 formula units between the two faces of a film of the insulator. The film was melted and quenched alone by the learned potential PET-MAD, with every mass set to 25 u, and four hydrogens on each face, which extra anions balance (two H₂O in an oxide). Restraints kept it within 21 Å, the anions apart, and each hydrogen on an anion near its face. That potential, with D3's dispersion, laid the sheet on the film and set the stack's height. Then r²SCAN+rVV10 relaxed its atoms for up to about eight steps at Γ, and r²SCAN at one other k-point lined up the sheet and the film's middle by the potentials at their atoms. The insulator's edges are medians over 6 cells of the glass alone, which PET-MAD quenched and r²SCAN relaxed. They are from PBE0 with 1/ε∞ of exact exchange, in one snapshot of PET-MAD's zero-point and 300 K vibrations. The sheet is cut from the 2H crystal, as r²SCAN+rVV10 relaxes that. Its edges are the free sheet's in HSE06, each moved as spin–orbit coupling moves r²SCAN's. The code is our DFT code, but for the crystal, the spin–orbit shifts and the glass's ε∞, which are VASP's.", "check_against_measurements": {"summary": "This method failed its check, against 20 barriers for holes by photoemission on MoS₂ and WS₂ of one or more layers. A change of insulator was 1.31 eV off (root mean square), where 0.5 was allowed and predicting no change gives 1.28. The values were 1.0 eV off, and the worst, one each of TiO₂ and ZnO, 2.5 eV. Three changes of channel on silica were 0.95 eV off, against 0.57. Six conduction edges by internal photoemission were from 0.4 eV too low to 1.4 eV too high. These figures are from before hydrogen was tethered to the anions in the melt. The channel's gap, which the barrier for electrons subtracts, is unchecked, as are the density, the permittivity and the bonds.", "properties": {}}, "caveats": ["The barriers rest on the dipoles of the film's faces, which the potential and the assumed amount of hydrogen set, and the standard errors leave that out. The potential feels no long-range field, and nothing keeps a film unpolarised. So a stack's barriers are for the film's middle, between faces whose own can differ by 2 eV. An insulator that is grown on a sheet may meet it quite differently, and its screening of the sheet's gap isn't included.", "A stack has a gap if r²SCAN gives it over 0.3 eV at its one k-point. The others are averaged in, and the mean is unsound if they are the majority.", "By our own rule, a cell is partly crystallised if its cations' strongest Bragg peak is over half a perfect crystal's. Glassy ones have 0.15 to 0.4 of it, and some lie between.", "The hybrid's gaps of these glasses can miss those of real films by about 2 eV either way. Silica's is 9.9 eV against a measured 8.9 (Afanas'ev and Stesmans, 2000).", "The quick quench leaves defects in some films, such as molecules of water, or silicon with under four anions."], "against_photoemission": "This very pair wasn't compared. In the check's Al₂O₃ on monolayer MoS₂, the insulator's conduction edge over the channel's valence edge is 0.31 eV above one group's measured value, and the barrier for holes is 0.61 eV below one group's measured value. In the check's Al₂O₃ on multilayer MoS₂, the barrier for holes is within 0.1 eV of the median of 2 series of measurements (whose values span 0.0 eV). This design may miss by another amount.", "this_stack": {"electron_barrier_ev": 2.506, "hole_barrier_ev": 2.472, "r2scan_gap_at_one_k_point_ev": 1.978}, "mean_of_all_stacks": {"electron_barrier_ev": 2.324, "hole_barrier_ev": 2.651, "percent_with_a_gap": 100.0}, "partly_crystallised": false, "strongest_bragg_peak_of_the_cations": 0.231, "closest_pair_across_without_hydrogen": {"atoms": "S–O", "angstrom": 2.93}, "hydrogens_on_no_anion": 0, "oxygens_with_two_or_more_hydrogens": 0, "quench_ps": 13.8, "structure_from_learned_potential": {"lattice_angstrom": [[11.0, 0.0, 0.0], [-5.5, 9.526, 0.0], [0.0, 0.0, 26.743]], "sites_fractional": [["Mo", 0.175, 0.6725, 0.0563], ["S", 0.8413, 0.3383, 0.9984], ["S", 0.8414, 0.3387, 0.1147], ["Mo", 0.3411, 0.0052, 0.0562], ["S", 0.0082, 0.672, 0.9983], ["S", 0.0085, 0.6723, 0.1144], ["Mo", 0.1772, 0.1726, 0.0559], ["S", 0.8418, 0.839, 0.9988], ["S", 0.8419, 0.8393, 0.1146], ["Mo", 0.3423, 0.5057, 0.0561], ["S", 0.0099, 0.1742, 0.9991], ["S", 0.0115, 0.1737, 0.1137], ["Mo", 0.5073, 0.8381, 0.056], ["S", 0.1753, 0.5062, 0.9982], ["S", 0.1761, 0.5068, 0.1145], ["Mo", 0.5086, 0.3392, 0.0563], ["S", 0.1746, 0.0046, 0.998], ["S", 0.1754, 0.006, 0.1143], ["Mo", 0.675, 0.6717, 0.0565], ["S", 0.3427, 0.3397, 0.998], ["S", 0.3421, 0.3396, 0.1142], ["Mo", 0.8413, 0.0054, 0.0565], ["S", 0.5092, 0.6722, 0.9981], ["S", 0.5081, 0.6724, 0.1143], ["Mo", 0.6741, 0.1714, 0.0566], ["S", 0.3411, 0.8388, 0.9979], ["S", 0.3415, 0.8391, 0.1143], ["Mo", 0.8414, 0.5055, 0.0564], ["S", 0.5083, 0.1719, 0.9983], ["S", 0.5075, 0.172, 0.1146], ["Mo", 0.0084, 0.8385, 0.0564], ["S", 0.6754, 0.5056, 0.9983], ["S", 0.6751, 0.5057, 0.1143], ["Mo", 0.0091, 0.3402, 0.0566], ["S", 0.674, 0.0053, 0.9984], ["S", 0.6728, 0.004, 0.1143], ["O", 0.6442, 0.3556, 0.3427], ["Al", 0.9782, 0.9074, 0.6112], ["O", 0.1986, 0.1312, 0.4743], ["O", 0.3569, 0.2518, 0.5578], ["Al", 0.124, 0.8408, 0.696], ["Al", 0.682, 0.8886, 0.6604], ["Al", 0.9263, 0.8213, 0.3251], ["O", 0.2617, 0.8055, 0.6836], ["O", 0.3996, 0.6249, 0.3857], ["Al", 0.6945, 0.3313, 0.4692], ["O", 0.0814, 0.4837, 0.6892], ["Al", 0.9556, 0.3379, 0.6446], ["Al", 0.0469, 0.3996, 0.4956], ["O", 0.0473, 0.3188, 0.7795], ["O", 0.6858, 0.9115, 0.7223], ["O", 0.1775, 0.4716, 0.3285], ["O", 0.8424, 0.6254, 0.7887], ["Al", 0.5652, 0.7699, 0.406], ["O", 0.1831, 0.6344, 0.7808], ["Al", 0.5036, 0.5897, 0.6962], ["Al", 0.7894, 0.4504, 0.8112], ["O", 0.0372, 0.0399, 0.5637], ["O", 0.6086, 0.3822, 0.8081], ["O", 0.8859, 0.2053, 0.6973], ["O", 0.8892, 0.135, 0.4042], ["O", 0.925, 0.1868, 0.3084], ["Al", 0.5043, 0.0062, 0.433], ["O", 0.5124, 0.3231, 0.4726], ["O", 0.163, 0.8986, 0.759], ["O", 0.374, 0.6343, 0.7146], ["O", 0.1304, 0.9565, 0.6477], ["O", 0.7686, 0.5003, 0.4366], ["La", 0.3804, 0.0085, 0.6246], ["O", 0.675, 0.579, 0.5201], ["O", 0.6372, 0.9815, 0.2766], ["O", 0.8361, 0.8938, 0.2911], ["Al", 0.7968, 0.1379, 0.2595], ["O", 0.8338, 0.7058, 0.8844], ["Al", 0.9821, 0.3826, 0.3083], ["O", 0.092, 0.8377, 0.3155], ["O", 0.8343, 0.6528, 0.3485], ["Al", 0.6594, 0.6503, 0.5811], ["O", 0.4328, 0.3811, 0.8745], ["O", 0.3183, 0.295, 0.7814], ["O", 0.0621, 0.2546, 0.5214], ["O", 0.3802, 0.3887, 0.3083], ["Al", 0.3202, 0.2392, 0.7179], ["Al", 0.5673, 0.3843, 0.6498], ["O", 0.45, 0.9157, 0.7686], ["O", 0.6242, 0.4188, 0.2405], ["La", 0.9561, 0.0086, 0.4591], ["Al", 0.4562, 0.7744, 0.5912], ["O", 0.7648, 0.09, 0.8024], ["O", 0.3264, 0.8162, 0.2824], ["Al", 0.7825, 0.62, 0.7265], ["Al", 0.3532, 0.0064, 0.7669], ["Al", 0.7945, 0.4922, 0.3712], ["O", 0.8216, 0.2005, 0.5931], ["Al", 0.4333, 0.2711, 0.8258], ["Al", 0.6533, 0.832, 0.2964], ["O", 0.4664, 0.9823, 0.3682], ["O", 0.6688, 0.3226, 0.5363], ["Al", 0.9932, 0.1357, 0.6741], ["Al", 0.6338, 0.9044, 0.7824], ["O", 0.0377, 0.5588, 0.279], ["O", 0.9506, 0.7942, 0.461], ["Al", 0.1338, 0.2219, 0.7815], ["O", 0.9045, 0.406, 0.365], ["Al", 0.6456, 0.8487, 0.5007], ["O", 0.5647, 0.4702, 0.5962], ["O", 0.5786, 0.237, 0.6303], ["O", 0.0516, 0.2511, 0.623], ["Al", 0.244, 0.6379, 0.6741], ["O", 0.8683, 0.3915, 0.7656], ["Al", 0.3664, 0.1681, 0.4533], ["Al", 0.9178, 0.303, 0.4132], ["La", 0.6175, 0.6195, 0.8324], ["O", 0.1745, 0.6938, 0.3753], ["Al", 0.5363, 0.3818, 0.5364], ["O", 0.683, 0.8844, 0.3615], ["Al", 0.4743, 0.9631, 0.301], ["O", 0.8749, 0.4554, 0.8654], ["O", 0.0347, 0.0824, 0.8209], ["O", 0.8732, 0.4341, 0.6222], ["O", 0.0719, 0.6962, 0.6096], ["Al", 0.7289, 0.2898, 0.5914], ["Al", 0.8994, 0.6096, 0.6346], ["O", 0.843, 0.0293, 0.9036], ["Al", 0.3709, 0.5367, 0.319], ["O", 0.6822, 0.755, 0.4514], ["Al", 0.8747, 0.0337, 0.3489], ["O", 0.8666, 0.3274, 0.4736], ["O", 0.8445, 0.7286, 0.6012], ["O", 0.3622, 0.0026, 0.464], ["O", 0.1304, 0.1699, 0.7165], ["O", 0.3523, 0.1478, 0.3883], ["O", 0.544, 0.8777, 0.4545], ["Al", 0.3625, 0.7283, 0.7707], ["Al", 0.6503, 0.3101, 0.2788], ["O", 0.7957, 0.9952, 0.5238], ["O", 0.8544, 0.1202, 0.2021], ["O", 0.5643, 0.7379, 0.5518], ["O", 0.3484, 0.8375, 0.5636], ["La", 0.0077, 0.8463, 0.8247], ["O", 0.1046, 0.4233, 0.4314], ["O", 0.2963, 0.6265, 0.6137], ["O", 0.7278, 0.5055, 0.6756], ["Al", 0.1896, 0.1894, 0.5356], ["Al", 0.7762, 0.6536, 0.4654], ["Al", 0.2103, 0.5582, 0.3883], ["O", 0.4981, 0.7376, 0.8083], ["Al", 0.0595, 0.4791, 0.7563], ["O", 0.9466, 0.7122, 0.6948], ["Al", 0.1868, 0.6745, 0.5718], ["Al", 0.1638, 0.7276, 0.3085], ["O", 0.5055, 0.6775, 0.2886], ["O", 0.5604, 0.9217, 0.6287], ["O", 0.6295, 0.6241, 0.7422], ["O", 0.7713, 0.8618, 0.8159], ["Al", 0.5109, 0.1795, 0.3618], ["O", 0.6233, 0.1896, 0.4235], ["O", 0.977, 0.9585, 0.3724], ["O", 0.1207, 0.5512, 0.5269], ["O", 0.8727, 0.9727, 0.6439], ["Al", 0.9264, 0.1341, 0.5671], ["O", 0.3644, 0.0929, 0.8228], ["O", 0.3793, 0.1195, 0.7131], ["O", 0.5118, 0.139, 0.2938], ["O", 0.4345, 0.3965, 0.6857], ["Al", 0.8615, 0.0312, 0.8408], ["O", 0.6001, 0.701, 0.6442], ["O", 0.8076, 0.3038, 0.2676], ["La", 0.1623, 0.8911, 0.404], ["Al", 0.8604, 0.2262, 0.7608], ["H", 0.9681, 0.5587, 0.2572], ["H", 0.8767, 0.0467, 0.1988], ["H", 0.4556, 0.4048, 0.2859], ["H", 0.6246, 0.4185, 0.2047], ["H", 0.8597, 0.4963, 0.8947], ["H", 0.8311, 0.7395, 0.9176], ["H", 0.8989, 0.1074, 0.9251], ["H", 0.3889, 0.3536, 0.9069]]}, "structure_after_r2scan": {"lattice_angstrom": [[11.0, 0.0, 0.0], [-5.5, 9.526, 0.0], [0.0, 0.0, 26.743]], "sites_fractional": [["Mo", 0.1918, 0.6437, 0.0566], ["S", 0.8586, 0.3097, 0.9985], ["S", 0.8584, 0.3107, 0.115], ["Mo", 0.3585, 0.9767, 0.0566], ["S", 0.0254, 0.6442, 0.9981], ["S", 0.0249, 0.6432, 0.1151], ["Mo", 0.1921, 0.1432, 0.0567], ["S", 0.8587, 0.8119, 0.999], ["S", 0.858, 0.8104, 0.1153], ["Mo", 0.3584, 0.477, 0.0566], ["S", 0.0259, 0.1438, 0.9988], ["S", 0.0267, 0.1439, 0.115], ["Mo", 0.525, 0.8102, 0.0563], ["S", 0.1914, 0.4767, 0.9983], ["S", 0.1922, 0.4773, 0.1152], ["Mo", 0.5252, 0.31, 0.0564], ["S", 0.1916, 0.9764, 0.9982], ["S", 0.192, 0.9766, 0.1152], ["Mo", 0.6915, 0.6437, 0.0566], ["S", 0.3579, 0.3098, 0.9984], ["S", 0.3589, 0.3105, 0.1151], ["Mo", 0.858, 0.9778, 0.057], ["S", 0.5252, 0.6433, 0.9978], ["S", 0.525, 0.6437, 0.1149], ["Mo", 0.6917, 0.1429, 0.0568], ["S", 0.3582, 0.8103, 0.9981], ["S", 0.3587, 0.8102, 0.1151], ["Mo", 0.8587, 0.477, 0.0563], ["S", 0.5254, 0.1432, 0.9982], ["S", 0.5252, 0.1436, 0.1151], ["Mo", 0.0252, 0.8103, 0.0569], ["S", 0.6916, 0.477, 0.998], ["S", 0.6919, 0.4769, 0.1145], ["Mo", 0.0254, 0.3103, 0.057], ["S", 0.6916, 0.9766, 0.9982], ["S", 0.69, 0.9756, 0.1151], ["O", 0.6404, 0.3643, 0.3418], ["Al", 0.9766, 0.9153, 0.6116], ["O", 0.1926, 0.1361, 0.474], ["O", 0.3521, 0.2734, 0.5555], ["Al", 0.119, 0.8428, 0.6969], ["Al", 0.68, 0.8904, 0.6642], ["Al", 0.9231, 0.8307, 0.3246], ["O", 0.2567, 0.8057, 0.6864], ["O", 0.3962, 0.6332, 0.3847], ["Al", 0.689, 0.3396, 0.4683], ["O", 0.0734, 0.4857, 0.6893], ["Al", 0.9466, 0.3419, 0.6445], ["Al", 0.0431, 0.4097, 0.4945], ["O", 0.0367, 0.3195, 0.7792], ["O", 0.683, 0.9088, 0.7266], ["O", 0.1749, 0.4817, 0.3273], ["O", 0.8377, 0.6289, 0.7898], ["Al", 0.562, 0.7787, 0.405], ["O", 0.1769, 0.6337, 0.782], ["Al", 0.499, 0.5924, 0.6972], ["Al", 0.7828, 0.4523, 0.8119], ["O", 0.0327, 0.0494, 0.5644], ["O", 0.6023, 0.3857, 0.8087], ["O", 0.8764, 0.2077, 0.6964], ["O", 0.8835, 0.1434, 0.4036], ["O", 0.922, 0.1967, 0.3077], ["Al", 0.5016, 0.0154, 0.4318], ["O", 0.5082, 0.3312, 0.4714], ["O", 0.1573, 0.9015, 0.7602], ["O", 0.3674, 0.635, 0.7146], ["O", 0.1279, 0.9587, 0.6481], ["O", 0.7636, 0.5087, 0.4356], ["La", 0.3834, 0.0093, 0.6284], ["O", 0.6712, 0.5878, 0.5194], ["O", 0.6345, 0.9911, 0.2752], ["O", 0.8334, 0.9032, 0.2902], ["Al", 0.7945, 0.1476, 0.2587], ["O", 0.8305, 0.7009, 0.8843], ["Al", 0.9792, 0.3925, 0.3073], ["O", 0.0883, 0.8462, 0.3151], ["O", 0.8299, 0.6618, 0.3478], ["Al", 0.659, 0.6574, 0.5812], ["O", 0.4285, 0.3865, 0.8752], ["O", 0.3106, 0.2972, 0.7821], ["O", 0.0553, 0.2626, 0.5204], ["O", 0.3742, 0.3968, 0.307], ["Al", 0.3158, 0.2432, 0.7186], ["Al", 0.5638, 0.3896, 0.6497], ["O", 0.4442, 0.9185, 0.7711], ["O", 0.6192, 0.427, 0.2397], ["La", 0.9498, 0.016, 0.4587], ["Al", 0.4558, 0.7768, 0.5937], ["O", 0.7539, 0.0967, 0.802], ["O", 0.3226, 0.8264, 0.2806], ["Al", 0.7775, 0.6208, 0.7274], ["Al", 0.3475, 0.0095, 0.7692], ["Al", 0.7904, 0.501, 0.3703], ["O", 0.8121, 0.2036, 0.5921], ["Al", 0.4273, 0.275, 0.8265], ["Al", 0.6507, 0.8418, 0.2955], ["O", 0.4641, 0.9917, 0.3668], ["O", 0.6631, 0.3302, 0.5352], ["Al", 0.9882, 0.1421, 0.6738], ["Al", 0.6249, 0.9075, 0.786], ["O", 0.0345, 0.5685, 0.2782], ["O", 0.9454, 0.8016, 0.4604], ["Al", 0.1257, 0.225, 0.7811], ["O", 0.9006, 0.4154, 0.3642], ["Al", 0.6396, 0.8553, 0.5004], ["O", 0.5669, 0.4777, 0.5963], ["O", 0.5731, 0.2416, 0.6299], ["O", 0.0427, 0.2566, 0.6226], ["Al", 0.2368, 0.6381, 0.6741], ["O", 0.8605, 0.3962, 0.7647], ["Al", 0.3615, 0.1766, 0.4524], ["Al", 0.9123, 0.3116, 0.4125], ["La", 0.6101, 0.622, 0.8338], ["O", 0.1718, 0.7023, 0.3742], ["Al", 0.5318, 0.3927, 0.5351], ["O", 0.6795, 0.8938, 0.3606], ["Al", 0.4709, 0.9724, 0.2997], ["O", 0.8606, 0.4392, 0.8659], ["O", 0.0227, 0.0822, 0.8192], ["O", 0.8663, 0.4384, 0.6213], ["O", 0.0706, 0.6961, 0.6112], ["Al", 0.7226, 0.2955, 0.5899], ["Al", 0.8966, 0.6149, 0.6349], ["O", 0.87, 0.1115, 0.9026], ["Al", 0.3679, 0.5461, 0.3181], ["O", 0.6776, 0.7625, 0.4506], ["Al", 0.8716, 0.0438, 0.3483], ["O", 0.8629, 0.3383, 0.4729], ["O", 0.844, 0.7354, 0.6012], ["O", 0.3596, 0.0117, 0.4629], ["O", 0.1261, 0.1766, 0.7159], ["O", 0.3481, 0.1557, 0.3873], ["O", 0.5408, 0.8863, 0.4535], ["Al", 0.3553, 0.7296, 0.7705], ["Al", 0.6466, 0.3188, 0.2779], ["O", 0.7903, 0.0018, 0.5233], ["O", 0.8596, 0.1324, 0.202], ["O", 0.5644, 0.7459, 0.5526], ["O", 0.3501, 0.8427, 0.5657], ["La", 0.0028, 0.8536, 0.8257], ["O", 0.0999, 0.4313, 0.4302], ["O", 0.2931, 0.6287, 0.6141], ["O", 0.7238, 0.5087, 0.6762], ["Al", 0.1836, 0.1995, 0.5346], ["Al", 0.7714, 0.6612, 0.4646], ["Al", 0.2066, 0.5659, 0.3873], ["O", 0.4883, 0.7351, 0.8084], ["Al", 0.0516, 0.4814, 0.7564], ["O", 0.9419, 0.7149, 0.6958], ["Al", 0.1866, 0.6799, 0.5723], ["Al", 0.161, 0.7371, 0.3076], ["O", 0.5024, 0.6872, 0.2878], ["O", 0.5562, 0.9218, 0.6329], ["O", 0.6249, 0.6256, 0.7434], ["O", 0.7552, 0.8737, 0.8275], ["Al", 0.5068, 0.1879, 0.3607], ["O", 0.6207, 0.1988, 0.4224], ["O", 0.9731, 0.9676, 0.3719], ["O", 0.1229, 0.5635, 0.5248], ["O", 0.8693, 0.9749, 0.6465], ["Al", 0.9203, 0.142, 0.5659], ["O", 0.3571, 0.0963, 0.8249], ["O", 0.3763, 0.1238, 0.7157], ["O", 0.5081, 0.1479, 0.2924], ["O", 0.4299, 0.3998, 0.6858], ["Al", 0.8569, 0.0515, 0.8428], ["O", 0.5967, 0.7046, 0.6454], ["O", 0.8039, 0.3129, 0.2664], ["La", 0.157, 0.8969, 0.4045], ["Al", 0.8499, 0.2298, 0.7597], ["H", 0.9663, 0.5687, 0.2556], ["H", 0.9034, 0.0757, 0.2033], ["H", 0.4506, 0.413, 0.2851], ["H", 0.6269, 0.4313, 0.2041], ["H", 0.8565, 0.49, 0.8944], ["H", 0.8272, 0.7323, 0.9178], ["H", 0.8852, 0.2043, 0.9087], ["H", 0.377, 0.357, 0.906]]}, "definitions": "The barrier for holes is the channel's valence edge less the insulator's, and that for electrons is the insulator's conduction edge less the channel's. By our own rule, the glass's valence edge passes over one filled level for every 20 anions, which in oxides usually puts it 0.2 to 0.7 eV under the highest, and with nitrogen can put it further. Its conduction edge passes over up to as many empty levels that are spread over fewer than ten atoms.", "run_times": ["r²SCAN and HSE06 on the channel in our DFT code, 2 runs (3 to 12 atoms): 8 to 30 s each on 16 vCPUs (AMD EPYC, Intel Xeon).", "melt, quench and vibrations of the glass with PET-MAD, 6 runs (120 atoms): 2,777 to 2,895 s each on 4 vCPUs (AMD EPYC).", "r²SCAN relaxation of the glass in our DFT code, 6 runs (120 atoms): 106 to 367 s each on 16 vCPUs (AMD EPYC, Intel Xeon).", "levels of the glass in our DFT code, once with HSE06 and twice with dielectric-dependent PBE0, 6 runs (120 atoms): 172 to 497 s each on 16 vCPUs (AMD EPYC, Intel Xeon).", "melt and quench of the film with PET-MAD, 16 runs (142 atoms): 2,081 to 4,354 s each on 4 vCPUs (AMD EPYC).", "relaxation of the sheet on the film with PET-MAD and D3, 16 runs (178 atoms): 449 to 817 s each on 4 vCPUs (AMD EPYC).", "r²SCAN+rVV10 relaxation of the stack in our DFT code, 16 runs (178 atoms): 58 to 168 s each on 16 vCPUs (AMD EPYC, Intel Xeon)."]}